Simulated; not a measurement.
{"formula": "NiIr6Ga5", "space_group": "Immm", "property": "magnetic ground state among collinear orders", "method": {"name": "r²SCAN", "program": "dft", "known_error": "On metals of V to Ni other than oxides and halides in our tests, it told rightly whether a magnet has a net moment or is an antiferromagnet in 82 of 96, made strong magnets' net moments 14% too large on average, and gave moments to 13 of 22 that have no magnetic order. Its competing phases and elements may have used any of our builds. Put on one zero, their energies agreed within 0.13 meV per atom in nine of ten, but about one magnetic run in fifty ended in another state."}, "notes": ["The moments are spins alone, and a site's is that within a sphere whose radius is about 0.4 of its atom's shortest bond.", "A label such as Ir1 counts that element's sites, in the structure's order.", "The values with spin–orbit coupling rest on a further run, with no atom moved and the spins started along c. All the others leave it out.", "Moments that are too large can reverse the polarisation's sign, as they do in iron.", "In our tests r²SCAN made most magnetic metals' net moments too large, a few by over half. A weak moment can be several times too large, and even a large one may not be real."], "caution": "Some of these results are doubtful; see the notes after them.", "structure": {"cell": {"a": 4.255, "b": 6.013, "c": 12.765}, "sites": [["Ni", "2a", 0, 0, 0], ["Ir", "4h", 0, 0.2485, 0.5], ["Ir", "8l", 0, 0.252, 0.1676], ["Ga", "2d", 0.5, 0, 0.5], ["Ga", "4i", 0, 0, 0.3328], ["Ga", "4j", 0.5, 0, 0.1625]], "relaxed_in": "r²SCAN", "starting_structure": "a calculated one from the Alexandria database"}, "values": {"magnetic_order": "ferromagnetic", "kind_of_order_is_decided_in_this_method": true, "net_moment_μB_per_formula_unit": 1.64, "magnetisation_T": 0.12, "site_moments_μB": {"Ni": 1.04, "Ir1": 0.16, "Ir2": 0.08}, "spin_polarisation_at_fermi_level_percent": -44, "with_spin_orbit": {"sizes_of_spin_moments_μB": {"Ni": 1.02, "Ir": 0.1}, "net_spin_moment_μB_per_formula_unit": 1.58}, "without_it_on_the_same_k_points": {"sizes_of_spin_moments_μB": {"Ni": 1.05, "Ir": 0.11}, "net_spin_moment_μB_per_formula_unit": 1.65}, "list_of_orders": [{"order": "parallel spins", "energy_meV_per_magnetic_atom": 0}, {"order": "spins opposed in half of the Ni–Ni pairs at 4.25 Å, half at 6.01 Å and 1/3 at 7.37 Å", "energy_meV_per_magnetic_atom": 6.3}, {"order": "spins opposed in all of the Ni–Ni pairs at 4.25 Å, none at 6.01 Å and 2/3 at 7.37 Å", "energy_meV_per_magnetic_atom": 11.3}, {"order": "spins opposed in all of the Ni–Ni pairs at 4.25 Å, all at 6.01 Å and 1/3 at 7.37 Å", "energy_meV_per_magnetic_atom": 11.3}]}, "ground_state": {"method": "r²SCAN", "program": "dft", "energy_above_hull_meV_per_atom": 0}, "notes_on_the_results": {"notes": ["By their coarse meshes of k-points, the list's energies can be several meV off.", "The polarisation is averaged over about 0.1 eV, and is negative since it favours the minority spin.", "This is the lowest state found from seven collinear starts. The list's distances and energies, per Ni, are from rougher runs with fewer k-points, on the structure relaxed from parallel spins. With the two compared states relaxed and with the full k-points, the best other state (spins opposed in all of the pairs at 4.25 Å, none at 6.01 Å and 2/3 at 7.37 Å) lies 7.1 meV per Ni higher. The list leaves out further states, from +12.3 up."]}}